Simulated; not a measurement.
{"formula": "C10H11NO2S", "space_group": "P-1", "property": "Bader charges", "method": {"name": "r²SCAN+rVV10, with Bader's analysis of the density", "program": "our DFT code", "known_error": "In our tests on over 100 crystals, our DFT code's and VASP's mean charges of an element differed by 0.01 e in the median, and by about 0.3 e at most, in perchlorates, where our DFT code's match a calculation with all the electrons."}, "notes": ["Sites are numbered by element in the order of the structure's list, and are given only where an element's atoms differ by 0.05 e or more.", "A Bader charge is not an oxidation state: in a salt it's usually smaller, and in an alloy it also counts how the atoms share the space.", "Our own script averages the atoms' charges, and gives any maximum of the density on a bond between two like atoms of a non-metal or metalloid to those atoms.", "The remaining notes are on the crystal's structure and ground state.", "In a crystal of molecules, the gap in r²SCAN+rVV10 was typically 35 to 45% narrower than by G₀W₀ in our tests."], "structure": {"cell": {"a": 5.707, "b": 7.936, "c": 11.135, "alpha": 72.95, "beta": 86.91, "gamma": 77.58}, "sites": [["C", "2i", 0.0478, 0.4443, 0.3393], ["C", "2i", 0.0763, 0.2231, 0.9436], ["C", "2i", 0.078, 0.1568, 0.3002], ["C", "2i", 0.1402, 0.8581, 0.6395], ["C", "2i", 0.17, 0.3091, 0.2889], ["C", "2i", 0.1673, 0.574, 0.5984], ["C", "2i", 0.2629, 0.7247, 0.5876], ["C", "2i", 0.3259, 0.0208, 0.7851], ["C", "2i", 0.3808, 0.4087, 0.9085], ["C", "2i", 0.4166, 0.1809, 0.8015], ["H", "2i", -0.0177, 0.1594, 0.8926], ["H", "2i", 0.0422, 0.651, 0.0522], ["H", "2i", 0.1148, 0.1364, 0.0395], ["H", "2i", 0.1219, 0.5624, 0.3307], ["H", "2i", 0.1753, 0.0472, 0.2658], ["H", "2i", 0.2625, 0.47, 0.5581], ["H", "2i", 0.2597, 0.5386, 0.8682], ["H", "2i", 0.341, 0.3198, 0.243], ["H", "2i", 0.3907, 0.3804, 1.0102], ["H", "2i", 0.4297, 0.7398, 0.5387], ["H", "2i", 0.4411, 0.588, 0.1307], ["O", "2i", 0.3184, 0.8874, 0.8717], ["O", "2i", 0.4011, 0.7824, 0.2557], ["N", "2i", 0.2947, 0.2654, 0.8804], ["S", "2i", 0.257, 0.0525, 0.6259]], "relaxed_in": "r²SCAN+rVV10", "starting_structure": "a measured one from the Crystallography Open Database"}, "values": {"mean_charges_e": {"C": 0.28, "H": 0.06, "O": -1.2, "N": -1.29, "S": 0.15}, "charges_of_unlike_sites_e": {"C1": -0.05, "C2": 0.35, "C3": -0.02, "C4": -0.17, "C5": -0.05, "C6": -0.02, "C7": -0.01, "C8": 0.93, "C9": 0.33, "C10": 1.56, "H1": 0.07, "H2": 0.04, "H3": 0.05, "H4": 0.09, "H5": 0.1, "H6": 0.06, "H7": 0.06, "H8": 0.05, "H9": 0.05, "H10": 0.08, "H11": 0.07}, "mean_basin_volumes_Å3": {"C": 9.5, "H": 6.2, "O": 18.0, "N": 11.1, "S": 24.9}}, "ground_state": {"method": "r²SCAN+rVV10", "program": "our DFT code", "energy_above_hull_meV_per_atom": 202, "magnetic_order": "none"}, "notes_on_the_results": {"notes": ["The remaining notes are on the crystal's structure and ground state.", "Its volume ends 5% smaller than in the measured structure from which it began. The calculation leaves out thermal and zero-point expansion."]}, "run_times": {"this_property": ["Our DFT code, r²SCAN+rVV10 single point with Bader charges (50 atoms, 105 k-points): 25 s on 16 vCPUs (AMD EPYC)."]}}